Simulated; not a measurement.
{"formula": "Ba3InS4Cl", "space_group": "I4/mcm", "property": "relaxed structure and ground state", "method": {"name": "PBE+D3", "program": "dft", "in_general": "The crystal is relaxed with density functional theory in a plane-wave PAW code, using PBE+D3, with spin. That is PBE, a GGA functional, with the D3(BJ) correction for dispersion forces. DFT starts from a learned potential's guess (PET-MAD or PET-OMat) where that lies near the starting structure, and from the starting structure too where the guess goes far. A few collinear magnetic orders are tried wherever a moment survives, and the relaxation keeps the starting symmetry unless such an order lowers it. All this is at 0 K, for perfectly ordered crystals, without zero-point energy, spin–orbit coupling or a Hubbard U."}, "values": {"volume_Å3_per_atom": 27.58, "density_g_per_cm3": 4.62, "formation_energy_eV_per_atom": -1.906, "band_gap_eV": 2.8, "least_direct_gap_eV": 2.93, "magnetic_order": "none"}, "structure": {"cell": {"a": 8.303, "c": 14.403}, "sites": [["Ba", "4a", 0, 0, 0.25], ["Ba", "8h", 0.153, 0.653, 0], ["In", "4b", 0, 0.5, 0.25], ["S", "16l", 0.1609, 0.6609, 0.3578], ["Cl", "4c", 0, 0, 0]], "relaxed_in": "PBE+D3", "starting_structure": "a measured one from the Crystallography Open Database", "before_relaxation": {"space_group": "I4/mcm", "cell": {"a": 8.361, "c": 14.381}, "sites": [["Ba", "4a", 0, 0, 0.25], ["Ba", "8h", 0.1543, 0.6543, 0], ["In", "4b", 0, 0.5, 0.25], ["S", "16l", 0.1579, 0.6579, 0.3578], ["Cl", "4c", 0, 0, 0]]}}, "measured": ["Measured at an unlisted temperature: a = 8.361 Å and c = 14.381 Å (Pan et al., Journal of Solid State Chemistry, 2014; COD 1562238). The relaxed volume is 1.2% smaller. In the measured cell, the relaxed fractional coordinates put every atom within 0.04 Å of its measured place."], "notes_on_the_results": {"notes": ["Relaxed Ba₃InS₄Cl: space group I4/mcm, 18 atoms in the primitive cell, 27.58 Å³ per atom, 4.62 g/cm³", "Neighbours: Ba1 has 8 S at 3.48 Å and 2 Cl at 3.60 Å. Ba2 has 6 S (2 at 2.99 and 4 at 3.32 Å) and 2 Cl at 3.15 Å. In has 4 S at 2.45 Å [InS₄ tetrahedron, angles 101 to 114°]. S has 1 In at 2.45 Å and 5 Ba (1 at 2.99, 2 at 3.32 and 2 at 3.48 Å). Cl has 6 Ba (4 at 3.15 and 2 at 3.60 Å). The shortest Ba–Ba distance is 3.59 Å.", "Formation energy: −1.906 eV per atom, from bcc Ba (space group Im-3m), fcc In (space group Fm-3m, not its usual form), orthorhombic S₈ (space group Fddd) and Cl₂ molecules.", "Magnetism: no moments survive from a start with parallel spins.", "Band gap (PBE+D3): 2.80 eV, indirect, from Γ to the zone-boundary point k = (0, 0, 1). The least direct gap is 2.93 eV, at the zone-boundary point k = (0, 0, 1). Here k is in the reciprocal axes of the conventional cell."]}, "run_times": {"this_calculation": ["PBE+D3 single point, 2 runs (18 atoms): 13 s (16 k-points, spin-polarised) and 13 s (75 k-points) on 4 vCPUs (AMD EPYC).", "PBE+D3 relaxation (18 atoms, 16 k-points, 5 steps): 13 s on 4 vCPUs (AMD EPYC).", "PBE+D3 single point with band energies, 3 runs (18 atoms, 3×3×3 k-mesh): from 9 s (bands at 6 k-points) to 25 s (bands at 38 k-points) on 4 vCPUs (AMD EPYC), summing to 52 s.", "s-dftd3, D3 dispersion energies at several volumes (18 atoms): 1 s on 4 vCPUs (AMD EPYC).", "Together these used 6.1 vCPU-minutes."]}}